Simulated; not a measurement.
{"material": "amorphous SiO₂/largely crystalline HfO₂ with an oxide layer of 75% Ti and 25% Ta", "family": "dipole layers between amorphous silica and largely crystalline hafnia", "design": {"dopant": "Ti", "codopant": "Ta", "share": 25}, "added_cations_1e14_per_cm2": {"Ta": 1.81, "Ti": 5.44}, "method": "Learned potentials made this structure. NEP89 quenched the two films, and PET-MAD relaxed them, and then, with every mass set to 25 u, melted the middle of the stack at 5000 K, held it at 3200 K for 4.5 ps, cooled it to 1400 K in 9 ps and then to 100 K, and relaxed it. r²SCAN at 500 eV (PAW, Γ point, dipole correction) then relaxed it for up to 12 steps, towards 0.12 eV/Å. Atoms tagged 0 stayed where the potentials put them, and those tagged 2 moved as one body. The undoped stacks' and crystalline oxides' values were calculated beforehand in the DFT code, with the same PAW files. A threshold shift is the vacuum step of a blank, which is the same stack with a layer of HfO₂, less this stack's.", "check_against_measurements": "This method missed its check: for six elements, differences between mean shifts were 0.32 V off, where 0.25 was allowed and predicting no change gives 0.44. That supports a large change's direction, and not its size. The other quantities are unchecked. Measured with Ti alone, in other stacks: about +0.25 V for 1 nm of its oxide (Maeng et al., Applied Physics Letters 96, 082905, 2010).", "limits": "There is no silicon channel, gate metal or fixed charge, and the layer was put at the interface by hand. The potentials have no explicit long-range electrostatics. PET-MAD's energies favour large dipoles more than r²SCAN's do, so it probably exaggerates differences between layers. The slab's free faces can set its gap. The melt's height is fixed by an assumed volume for each oxide, which the added thickness mostly repeats.", "note": "This is one small glass. Its step scatters from glass to glass by 0.6 to 1.2 V, depending on the layer, so only the mean of many is a prediction. A state's shares are as the DFT code divides it among the atoms, and another division would give other shares.", "zero_of_the_shifts": "The blank only adds HfO₂ to HfO₂, which should shift nothing, yet its vacuum step lies 0.26 ± 0.05 V from that of the stack with no layer, for an unknown cause. So the zero of these shifts is unsure by about that much, and those from the blank were mostly more negative than the measured ones.", "threshold_shift_of_all_cells_V": {"mean": -0.002, "standard_error": 0.066, "cells": 128, "mean_from_the_stack_with_no_layer": 0.263}, "r2SCAN": {"vacuum_step_hafnia_less_silica_eV": -2.958, "slab_gap_eV": 0.842, "highest_filled_state_shares": {"O": 0.95, "Si": 0.05, "Hf": 0.0, "Ti": 0.0, "Ta": 0.0}, "lowest_empty_state_shares": {"O": 0.18, "Si": 0.0, "Hf": 0.04, "Ti": 0.77, "Ta": 0.01}, "threshold_shift_V": 1.268, "largest_force_left_eV_per_angstrom": 0.515, "dopants": {"Ta": {"effective_coordination_number": 5.82, "oxygen_bond_angstrom": 1.981, "share_of_its_oxygens_on_Si": 0.17, "share_of_its_oxygens_on_Hf": 0.67}, "Ti": {"effective_coordination_number": 4.19, "oxygen_bond_angstrom": 1.877, "share_of_its_oxygens_on_Si": 0.13, "share_of_its_oxygens_on_Hf": 0.61}}, "Si_O_Si_bridges": 45, "oxygens_on_one_Si": 6, "O_O_bonds": 0}, "structure_from_the_learned_potentials": {"cell_angstrom": [10.5, 10.5, 29.0], "elements": "O O O O O O O O O Si O O Si Si O Si Si Si O O O O O O O Si O O O O O Si O O O O O O O O O O Si Si Si O Si O O O Si O O O Si Si O O Si Si Si O Si O Si Si O O Si O Si Si O Hf O O O O O O O Hf Hf O O O Hf Hf O Hf O O O Hf Hf O Hf O O O Hf O O O O O O Hf O O O O Hf O O Hf O Hf Hf O O O O Hf O Hf O O O O O Hf O Hf Hf O Hf Hf O Hf O Hf O O O O Ti O Ta O O O O O Ti Ti Ta Ti Ti O Ti O O O O O O O O", "tags": "1001000100101011101011011101100011011110001100100000001011101111101100002221211212211121211222111111121212112122211111221221121112222212212221221111111111111111111111111", "positions_angstrom": [[1.424, 7.885, 14.222], [7.977, 2.748, 6.84], [0.426, 9.484, 7.422], [2.919, 9.726, 12.878], [2.584, 2.646, 5.712], [4.185, 0.449, 6.173], [9.515, 9.741, 5.235], [1.659, 5.715, 9.869], [2.039, 4.202, 7.739], [7.746, 1.691, 8.035], [0.499, 9.28, 12.085], [6.371, 1.012, 7.578], [2.648, 1.191, 9.39], [0.568, 9.525, 5.796], [0.499, 0.174, 14.962], [5.303, 5.055, 9.696], [1.686, 5.709, 11.483], [9.56, 9.828, 8.21], [4.604, 9.681, 11.023], [1.297, 8.131, 5.298], [7.986, 5.734, 12.486], [2.442, 2.664, 10.054], [8.597, 4.931, 5.598], [9.078, 3.594, 11.347], [7.78, 2.317, 9.547], [3.417, 3.162, 11.239], [0.085, 3.268, 6.21], [8.696, 5.996, 10.111], [5.82, 6.178, 10.818], [8.351, 9.051, 7.454], [9.152, 0.88, 8.04], [5.559, 10.349, 6.831], [1.743, 2.446, 16.289], [0.132, 5.585, 11.975], [2.138, 6.81, 7.474], [1.646, 0.217, 10.243], [9.864, 9.406, 9.733], [7.373, 1.795, 12.139], [2.609, 4.414, 11.975], [9.245, 4.48, 8.182], [2.243, 1.184, 7.865], [7.773, 6.522, 7.549], [9.14, 5.199, 11.465], [4.123, 0.129, 12.247], [9.147, 3.828, 6.674], [1.614, 5.299, 5.415], [6.738, 1.392, 13.541], [8.038, 7.598, 5.213], [1.598, 0.23, 5.463], [6.657, 4.666, 8.809], [1.607, 3.85, 6.22], [4.051, 5.562, 8.732], [10.165, 6.702, 6.578], [6.602, 9.758, 5.692], [8.484, 2.114, 10.984], [1.216, 6.734, 6.139], [7.618, 0.306, 14.395], [3.768, 1.756, 12.081], [5.34, 10.145, 9.571], [2.69, 1.112, 6.295], [6.506, 6.396, 12.283], [2.387, 5.777, 15.999], [0.18, 10.274, 10.825], [4.23, 0.883, 9.37], [1.792, 8.532, 12.76], [8.066, 5.465, 8.73], [4.785, 3.794, 10.606], [9.729, 1.063, 11.16], [8.619, 6.443, 6.177], [5.19, 9.317, 8.063], [2.451, 5.576, 8.487], [8.099, 9.102, 5.842], [5.447, 3.96, 21.97], [3.977, 7.46, 23.357], [2.682, 2.213, 23.732], [7.547, 5.38, 15.516], [5.124, 9.21, 23.783], [1.389, 7.269, 18.202], [6.658, 0.635, 18.321], [7.977, 3.961, 21.78], [5.465, 0.271, 13.306], [6.564, 5.71, 22.261], [1.313, 2.213, 22.258], [9.419, 5.64, 20.06], [6.838, 5.733, 20.09], [9.411, 4.217, 18.058], [1.314, 9.212, 22.255], [0.093, 2.447, 17.797], [10.375, 2.21, 23.784], [2.745, 0.509, 19.655], [1.58, 5.677, 20.109], [2.682, 9.214, 23.73], [2.681, 5.716, 23.731], [3.977, 0.46, 23.36], [5.401, 2.215, 18.635], [1.573, 2.261, 20.019], [2.836, 3.919, 19.658], [4.066, 9.259, 19.959], [7.845, 8.438, 15.227], [10.14, 8.513, 16.277], [5.466, 9.422, 18.444], [2.727, 7.462, 21.773], [6.816, 9.102, 20.011], [5.122, 5.709, 23.783], [3.485, 0.228, 15.368], [7.932, 5.713, 23.737], [6.847, 2.276, 20.174], [0.172, 9.088, 18.351], [0.197, 3.962, 21.971], [9.393, 9.173, 19.975], [0.198, 7.462, 21.97], [10.376, 9.212, 23.783], [9.228, 7.461, 23.363], [2.128, 9.005, 16.576], [9.297, 2.086, 19.412], [8.518, 6.95, 16.368], [5.198, 5.495, 16.53], [3.008, 7.541, 19.536], [3.976, 3.959, 23.361], [7.977, 0.461, 21.778], [1.578, 9.223, 19.976], [7.933, 2.213, 23.738], [7.979, 7.46, 21.779], [9.174, 10.382, 15.725], [6.519, 3.987, 18.277], [6.564, 2.212, 22.263], [1.16, 0.506, 18.03], [9.419, 7.277, 18.273], [4.211, 7.892, 17.826], [2.727, 0.462, 21.774], [5.449, 0.462, 21.971], [9.23, 0.46, 23.361], [0.198, 0.461, 21.967], [1.312, 5.713, 22.257], [8.096, 3.934, 19.65], [5.124, 2.21, 23.787], [6.565, 9.211, 22.26], [8.218, 0.39, 19.602], [5.451, 7.46, 21.97], [9.227, 3.961, 23.364], [7.933, 9.214, 23.736], [8.086, 7.419, 19.755], [2.724, 3.962, 21.776], [10.374, 5.712, 23.785], [5.613, 5.524, 13.388], [4.123, 0.546, 18.154], [2.878, 4.01, 16.327], [8.992, 10.151, 17.772], [5.924, 4.548, 14.928], [4.113, 5.733, 19.394], [4.131, 3.713, 15.108], [4.688, 8.225, 14.512], [9.452, 1.77, 16.414], [4.096, 2.251, 20.101], [1.276, 7.286, 15.927], [5.637, 5.732, 18.231], [0.18, 5.674, 18.583], [3.994, 9.028, 15.957], [1.872, 0.496, 16.042], [6.951, 7.156, 17.93], [6.337, 9.008, 14.272], [6.599, 7.94, 12.807], [3.883, 3.493, 17.878], [1.413, 4.188, 18.112], [5.696, 9.531, 16.377], [10.371, 6.015, 16.429], [2.242, 7.176, 11.943], [6.852, 10.373, 9.926], [6.483, 2.76, 14.398]]}, "structure_after_r2SCAN": {"cell_angstrom": [10.5, 10.5, 29.0], "elements": "O O O O O O O O O Si O O Si Si O Si Si Si O O O O O O O Si O O O O O Si O O O O O O O O O O Si Si Si O Si O O O Si O O O Si Si O O Si Si Si O Si O Si Si O O Si O Si Si O Hf O O O O O O O Hf Hf O O O Hf Hf O Hf O O O Hf Hf O Hf O O O Hf O O O O O O Hf O O O O Hf O O Hf O Hf Hf O O O O Hf O Hf O O O O O Hf O Hf Hf O Hf Hf O Hf O Hf O O O O Ti O Ta O O O O O Ti Ti Ta Ti Ti O Ti O O O O O O O O", "tags": "1001000100101011101011011101100011011110001100100000001011101111101100002221211212211121211222111111121212112122211111221221121112222212212221221111111111111111111111111", "positions_angstrom": [[1.337, 8.008, 14.238], [7.977, 2.748, 6.84], [0.426, 9.484, 7.422], [2.938, 9.708, 13.005], [2.584, 2.646, 5.712], [4.185, 0.449, 6.173], [9.515, 9.741, 5.235], [1.66, 5.746, 9.873], [2.039, 4.202, 7.739], [7.746, 1.691, 8.035], [0.506, 9.314, 12.069], [6.371, 1.012, 7.578], [2.642, 1.222, 9.384], [0.568, 9.525, 5.796], [0.384, 0.354, 15.012], [5.292, 5.021, 9.666], [1.661, 5.724, 11.48], [9.56, 9.828, 8.21], [4.427, 9.652, 10.976], [1.297, 8.131, 5.298], [7.921, 5.453, 12.459], [2.408, 2.706, 10.012], [8.597, 4.931, 5.598], [9.237, 3.547, 11.231], [7.754, 2.314, 9.537], [3.365, 3.188, 11.208], [0.085, 3.268, 6.21], [8.682, 5.987, 10.127], [5.798, 6.139, 10.767], [8.351, 9.051, 7.454], [9.152, 0.88, 8.04], [5.559, 10.349, 6.831], [1.422, 2.601, 16.31], [0.11, 5.614, 11.983], [2.138, 6.81, 7.474], [1.633, 0.268, 10.261], [9.868, 9.4, 9.729], [7.347, 1.998, 12.117], [2.58, 4.435, 11.968], [9.245, 4.48, 8.182], [2.243, 1.184, 7.865], [7.773, 6.522, 7.549], [9.155, 5.133, 11.433], [4.039, 0.167, 12.164], [9.147, 3.828, 6.674], [1.614, 5.299, 5.415], [6.636, 1.527, 13.452], [8.038, 7.598, 5.213], [1.598, 0.23, 5.463], [6.657, 4.666, 8.809], [1.607, 3.85, 6.22], [4.051, 5.562, 8.732], [10.165, 6.702, 6.578], [6.602, 9.758, 5.692], [8.488, 2.124, 10.953], [1.216, 6.734, 6.139], [7.556, 0.438, 14.256], [3.643, 1.772, 12.062], [5.309, 10.144, 9.576], [2.69, 1.112, 6.295], [6.542, 6.287, 12.188], [2.083, 5.949, 16.01], [0.166, 10.292, 10.806], [4.226, 0.924, 9.387], [1.75, 8.544, 12.752], [8.066, 5.465, 8.73], [4.759, 3.776, 10.598], [9.669, 1.018, 11.195], [8.619, 6.443, 6.177], [5.19, 9.317, 8.063], [2.451, 5.576, 8.487], [8.099, 9.102, 5.842], [4.801, 4.084, 21.871], [3.332, 7.584, 23.258], [2.036, 2.338, 23.633], [7.264, 5.445, 15.468], [4.478, 9.334, 23.684], [1.051, 7.479, 18.139], [6.059, 0.755, 18.182], [7.331, 4.086, 21.681], [5.428, 0.35, 13.149], [5.918, 5.834, 22.162], [0.667, 2.337, 22.158], [8.793, 5.78, 19.912], [6.203, 5.888, 19.998], [8.98, 4.314, 17.993], [0.669, 9.336, 22.156], [-0.311, 2.589, 17.831], [9.73, 2.334, 23.685], [2.157, 0.653, 19.554], [0.948, 5.83, 20.034], [2.037, 9.339, 23.631], [2.035, 5.84, 23.632], [3.332, 0.584, 23.261], [4.874, 2.371, 18.551], [0.92, 2.393, 19.862], [2.32, 4.066, 19.578], [3.364, 9.455, 19.768], [7.702, 8.575, 15.131], [10.047, 8.766, 16.322], [4.773, 9.617, 18.28], [2.082, 7.586, 21.674], [6.165, 9.215, 19.842], [4.476, 5.834, 23.684], [3.248, 0.666, 15.141], [7.286, 5.837, 23.637], [6.263, 2.358, 20.099], [-0.369, 9.231, 18.416], [-0.449, 4.087, 21.872], [8.737, 9.314, 19.951], [-0.448, 7.586, 21.871], [9.73, 9.336, 23.684], [8.582, 7.586, 23.264], [2.341, 9.057, 16.405], [8.698, 2.19, 19.289], [8.16, 7.036, 16.281], [4.869, 5.618, 16.437], [2.523, 7.554, 19.561], [3.33, 4.083, 23.262], [7.332, 0.586, 21.679], [0.928, 9.384, 20.013], [7.288, 2.338, 23.638], [7.333, 7.585, 21.679], [9.004, 10.546, 15.688], [6.071, 4.023, 18.178], [5.919, 2.336, 22.164], [0.74, 0.539, 17.94], [9.013, 7.482, 18.234], [4.142, 7.645, 18.235], [2.081, 0.586, 21.675], [4.804, 0.586, 21.871], [8.584, 0.584, 23.262], [-0.447, 0.586, 21.867], [0.667, 5.837, 22.158], [7.553, 4.034, 19.528], [4.478, 2.335, 23.688], [5.92, 9.335, 22.161], [7.59, 0.5, 19.485], [4.806, 7.585, 21.87], [8.582, 4.085, 23.265], [7.287, 9.338, 23.636], [7.531, 7.531, 19.636], [2.079, 4.086, 21.677], [9.729, 5.836, 23.686], [5.504, 5.626, 13.327], [3.492, 0.778, 17.982], [2.544, 4.173, 16.238], [8.514, 10.307, 17.697], [5.644, 4.631, 14.878], [3.501, 5.714, 19.522], [3.813, 3.853, 15.026], [4.93, 8.36, 14.087], [9.171, 1.91, 16.348], [3.491, 2.365, 20.001], [1.096, 7.518, 15.979], [5.103, 5.972, 18.168], [-0.324, 5.821, 18.468], [3.75, 9.422, 15.198], [1.706, 0.749, 16.093], [6.671, 7.076, 17.758], [6.484, 9.049, 13.744], [6.914, 7.852, 12.49], [3.446, 3.709, 17.808], [0.963, 4.364, 18.013], [5.124, 9.551, 16.323], [10.035, 6.201, 16.431], [2.222, 7.181, 11.991], [6.769, 10.358, 10.061], [6.207, 2.836, 14.325]]}, "run_times": ["melt and quench of 2 cells with the learned potential PET-MAD, 64 runs (169 atoms): 2,321 to 8,262 s each on 4 vCPUs (AMD EPYC, Intel Xeon).", "r²SCAN relaxation, 128 runs (169 atoms): 108 to 1,834 s each on 16 vCPUs (AMD EPYC, Intel Xeon).", "HSE06 single point, 4 runs (169 atoms): 456 to 996 s each on 16 vCPUs (AMD EPYC, Intel Xeon)."]}